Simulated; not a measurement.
{"formula": "Cu6TaNbSe8", "space_group": "F-43m", "property": "electric field gradients and quadrupole couplings", "method": {"name": "r²SCAN", "program": "dft", "known_error": "In our tests on 74 crystals, 83 quadrupole couplings of various elements lay typically 10% from the measured ones, and within 25% four times in five, though small ones can be far off."}, "notes": ["The gradients are for atoms at rest. Vzz is the tensor's principal value of largest size. A coupling is the size of eQVzz/h, for the isotope's tabulated quadrupole moment Q (Stone, IAEA, INDC(NDS)-0833, 2021). A site's number counts its element's sites in the structure's order.", "Spin–orbit coupling is left out, which can move the gradients at and beside Ta. In our tests it moved some heavy elements' by next to nothing, and Bi's in Bi₂Se₃ by over half.", "The remaining notes are on the crystal's structure and ground state.", "r²SCAN puts Cu's and Ag's filled d levels too high, so such a compound's gap is typically 0.6 to 1.1 eV too narrow, and can close."], "structure": {"cell": {"a": 11.33}, "sites": [["Cu", "24f", 0.2503, 0, 0], ["Ta", "4a", 0, 0, 0], ["Nb", "4b", 0.5, 0.5, 0.5], ["Se", "16e", 0.1245, 0.1245, 0.1245], ["Se", "16e", 0.6247, 0.6247, 0.6247]], "relaxed_in": "r²SCAN", "starting_structure": "a calculated one from the Materials Project"}, "values": {"sites": {"Cu": {"Vzz_1e21_V_per_m2": -1.47, "asymmetry": 0.33, "Vzz_axis": "along ⟨100⟩", "isotope": "63Cu", "quadrupole_coupling_size_MHz": 7.83, "highest_NQR_line_MHz": 3.99}, "Ta": {"Vzz_1e21_V_per_m2": 0.0}, "Nb": {"Vzz_1e21_V_per_m2": 0.0}, "Se1": {"Vzz_1e21_V_per_m2": -7.65, "asymmetry": 0.0}, "Se2": {"Vzz_1e21_V_per_m2": -7.32, "asymmetry": 0.0}}}, "ground_state": {"method": "r²SCAN", "program": "dft", "energy_above_hull_meV_per_atom": 0, "magnetic_order": "none"}, "notes_on_the_results": {"notes": ["By Löwdin's projections, Cu's d orbitals hold 9.75 electrons, and dxy + dx²−y² − (dxz + dyz)/2 − dz² is +0.03, with z along the axis of Vzz. These counts move charge from anions to cations, so they compare only between sites with like neighbours, and to about 0.03 electron. A positive imbalance makes Vzz more positive, but uneven p orbitals, which aren't counted, often outweigh it."]}, "run_times": {"this_property": ["r²SCAN single point with electric field gradients (16 atoms, 5×5×5 k-mesh): 25 s on 4 vCPUs (AMD EPYC).", "r²SCAN single point (16 atoms, 5×5×5 k-mesh): 32 s on 4 vCPUs (AMD EPYC).", "Together these used 3.8 vCPU-minutes."]}}